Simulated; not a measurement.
{"formula": "Li2ZnSnSe4", "space_group": "Pc", "property": "relaxed structure and ground state", "method": {"name": "PBE", "program": "VASP 6.6.1", "in_general": "The crystal is relaxed with density functional theory in VASP, a plane-wave PAW code, using PBE, a GGA functional, with spin. DFT starts from a learned potential's guess (PET-MAD or PET-OMat) where that lies near the starting structure, and from the starting structure too where the guess goes far. A few collinear magnetic orders are tried wherever a moment survives, and the relaxation keeps the starting symmetry unless such an order lowers it. All this is at 0 K, for perfectly ordered crystals, without zero-point energy, spin–orbit coupling, a Hubbard U or long-range dispersion forces. VASP gives the energies, forces and stresses, and our own optimiser moves the atoms and the cell, with the stress corrected for the finite cutoff."}, "values": {"volume_Å3_per_atom": 25.59, "density_g_per_cm3": 4.17, "formation_energy_eV_per_atom": -0.82, "band_gap_eV": 1.53, "least_direct_gap_eV": 1.53, "magnetic_order": "none"}, "structure": {"cell": {"a": 6.796, "b": 7.139, "c": 10.83, "beta": 128.82}, "sites": [["Li", "2a", 0, 0.1584, 0], ["Li", "2a", 0.2529, 0.3355, 0.7547], ["Zn", "2a", 0.7471, 0.325, 0.2503], ["Sn", "2a", 0.4993, 0.1727, 0.5025], ["Se", "2a", 0.1161, 0.1821, 0.4985], ["Se", "2a", 0.3804, 0.3285, 0.2502], ["Se", "2a", 0.6269, 0.168, 0.0072], ["Se", "2a", 0.8702, 0.3451, 0.7515]], "relaxed_in": "PBE", "starting_structure": "a measured one from the Crystallography Open Database", "before_relaxation": {"space_group": "Pc", "cell": {"a": 6.685, "b": 7.03, "c": 10.671, "beta": 128.74}, "sites": [["Li", "2a", 0, 0.159, 0], ["Li", "2a", 0.262, 0.3307, 0.766], ["Zn", "2a", 0.7396, 0.3249, 0.248], ["Sn", "2a", 0.4905, 0.1733, 0.4991], ["Se", "2a", 0.1115, 0.1819, 0.4969], ["Se", "2a", 0.3713, 0.329, 0.2493], ["Se", "2a", 0.6181, 0.165, 0.0036], ["Se", "2a", 0.8616, 0.343, 0.7473]]}}, "measured": ["Measured at an unlisted temperature: a = 6.685 Å, b = 7.030 Å, c = 10.671 Å and β = 128.74° (Zhang et al., Dalton Transactions, 2015; COD 7035178). The relaxed volume is 4.7% larger. In the measured cell, the relaxed fractional coordinates put every atom within 0.11 Å of its measured place."], "notes_on_the_results": {"notes": ["Relaxed Li₂ZnSnSe₄: space group Pc, 16 atoms in the primitive cell, 25.59 Å³ per atom, 4.17 g/cm³", "Neighbours: Li1 and Li2 have 4 Se at 2.55 to 2.61 Å [LiSe₄ tetrahedron, angles 106 to 113°]. Zn has 4 Se at 2.47 to 2.50 Å [ZnSe₄ tetrahedron, angles 106 to 114°]. Sn has 4 Se (3 at 2.57 and 1 at 2.58 Å) [SnSe₄ tetrahedron]. Se1, Se2, Se3 and Se4 have 1 Zn at 2.47 to 2.50 Å, 2 Li at 2.55 to 2.61 Å and 1 Sn at 2.57 to 2.58 Å.", "Formation energy: −0.820 eV per atom, from bcc Li (space group Im-3m), hcp Zn (space group P6_3/mmc), grey Sn (space group Fd-3m) and trigonal Se (space group P3_121).", "Magnetism: no moments survive from a start with parallel spins.", "Band gap (PBE): 1.53 eV, direct, at Γ."]}, "run_times": {"this_calculation": ["VASP, PBE single point, 2 runs (16 atoms): 30 s (12 k-points, spin-polarised, light settings) and 45 s (54 k-points) on 32 vCPUs.", "The learned potential PET-OMat, finite-difference Hessian to precondition DFT's relaxation (16 atoms): 11 s on 4 vCPUs (Intel Xeon).", "VASP, PBE relaxation (16 atoms, 12 k-points, 3 steps): 45 s on 32 vCPUs (AMD EPYC).", "VASP, PBE single point with band energies (16 atoms, 24 k-points, bands at 77 k-points): 3.6 min on 32 vCPUs (AMD EPYC).", "Together these used 3.0 vCPU-hours."]}}